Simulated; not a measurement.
{"formula": "BaPb5S6", "space_group": "C2/m", "property": "refractive index and optical absorption", "method": {"name": "r²SCAN+rVV10 by independent particles, moved to HSE06's gap, without excitons, local fields, phonons or spin–orbit coupling", "program": "dft", "known_error": "In our tests on 54 crystals with direct gaps over 1.2 eV, it missed the refractive index measured below the gap by 3% on average, while Abbe numbers were about a quarter too high, and absorption near the edge was often only half the measured."}, "notes": ["If p, d or f levels of Pb form a band edge, spin–orbit coupling mixes them, which can shrink the spread between polarisations.", "The onsets share the error of HSE06's gap. In our tests on 56 compounds of Tl, Pb or Bi, HSE06 without spin–orbit coupling missed the measured gap by 0.5 eV on average, and was usually too wide.", "Coordinates of k are in the reciprocal axes of the conventional cell.", "The remaining notes are on the crystal's structure and ground state.", "Without spin–orbit coupling, the gap in r²SCAN+rVV10 of a compound of Pb, Bi or Po can be far wider than the real one, as it is in PbTe and Bi₂Te₃.", "With spin–orbit coupling a gap in r²SCAN+rVV10 is usually too narrow, so it needn't be nearer the real one than the gap without."], "caution": "Some of these results are doubtful; see the notes after them.", "values": {"refractive_index_at_long_wavelengths": 3.25, "electronic_permittivity": 10.6, "refractive_index_at_589_nm": 4.03, "refractive_index_at_589_nm_by_polarisation": {"at 38° from a": 3.97, "along b": 4.0, "at 19° from c": 4.11}, "birefringence_at_long_wavelengths": 0.03, "birefringence_at_589_nm": 0.133, "abbe_number": null, "onset_of_direct_absorption_at_1_per_μm_eV": 1.81, "onset_above_band_gap_eV": 0.25, "onset_of_direct_absorption_at_10_per_μm_eV": 2.3, "direct_absorption_at_589_nm_per_μm": 4.9, "efficiency_of_an_ideal_solar_cell_0.5_μm_thick_by_direct_absorption_percent": 24.4}, "structure": {"cell": {"a": 7.395, "b": 12.752, "c": 7.359, "beta": 109.4}, "sites": [["Ba", "2a", 0, 0, 0], ["Pb", "2d", 0, 0.5, 0.5], ["Pb", "4g", 0, 0.3356, 0], ["Pb", "4h", 0, 0.1687, 0.5], ["S", "4i", 0.2624, 0, 0.7511], ["S", "8j", 0.242, 0.3285, 0.7433]], "relaxed_in": "r²SCAN+rVV10", "starting_structure": "a calculated one from the Alexandria database"}, "ground_state": {"method": "r²SCAN+rVV10", "program": "dft", "energy_above_hull_meV_per_atom": 6, "magnetic_order": "none"}, "notes_on_the_results": {"notes": ["Every transition is moved up by 0.27 eV, which makes the least direct gap 1.56 eV, as in HSE06. That is also its band gap.", "The transition across r²SCAN+rVV10's least direct gap, at the zone-boundary point k = (0, 1, 0), is allowed: its Kane energy 2|p|²/m is 1.07 eV, as a mean over polarisations.", "Some polarisation reaches 1 per μm at 1.72 eV, and at 1.86 eV all of them do, a spread of 0.15 eV. The first polarisation lies at 10° from a and the last along b, 90° apart.", "Up to 9 eV, the mean ε₂, smoothed by 0.1 eV, has a peak of 22 at 3.8 eV.", "Light of 589 nm lies above the direct gap, so the index there is the real part of a complex one, which we haven't tested and which can change fast with the wavelength. The mean index rises by 0.4370 from 656 to 486 nm, for an Abbe number of 6.9, which doesn't count, since the crystal absorbs at or near those wavelengths.", "Sunlight (AM1.5G) offers 27.0 mA/cm² above the band gap of 1.56 eV, of which a film 500 nm thick on a mirror, with no reflection at its front, absorbs 21.1. With only the radiative loss of a perfect absorber with that gap, a film's efficiency would be 24.4%.", "Spin–orbit coupling, which is left out, narrows the least direct gap by 0.49 eV, and may move the onsets by as much. The absorption at 589 nm could then be much stronger. A solar cell's efficiency could be far from this one."]}, "run_times": {"this_property": ["HSE06 single point with band energies (12 atoms, 60 k-points, bands at 4 k-points): 40 s on 16 vCPUs (Intel Xeon).", "r²SCAN+rVV10 single point with independent-particle optics (12 atoms, 60 k-points, 30-point k-mesh for the optics, 122 bands, k·p interpolation between the k-points): 2.0 min on 4 vCPUs (Intel Xeon).", "r²SCAN+rVV10 single point with independent-particle optics (12 atoms, 60 k-points, 1 k-point for the optics, 24 empty bands): 1.7 min on 4 vCPUs (Intel Xeon).", "Together these used 26 vCPU-minutes."]}}